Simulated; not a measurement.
{"formula": "Rb2Y2SeS3", "space_group": "P3m1", "property": "orbital make-up of the electronic states", "method": {"name": "r²SCAN+rVV10, with Löwdin's projections of the states", "program": "our DFT code", "known_error": "In our tests on 61 crystals, our DFT code and VASP agreed within 0.05 eV on a centre and 1 point on a share nine times in ten, but another choice of orbitals often changes a share by 10 to 60% of itself, and typically moves a centre by 0.1 eV, or by 0.3 for an early metal's d and 0.7 for a metal's p."}, "notes": ["Our DFT code projects the states on free atoms' orbitals, made orthogonal by Löwdin's method, and our own script averages over energy, so counts and shares are approximate.", "A shell's centre is the mean energy of the middle 80% of its filled states, over all its element's atoms, and its marks are the means around their 10% and 90% points. Its count includes its share of the bonds, so a formally empty shell has one too.", "Energies are from the valence-band top, and states are counted down to −17 eV. A shell may have gaps between its marks, so its centre is a mean and needn't be a level. Weight in a distant band can pull a mark far out, and the centre too.", "The shares of the highest filled and the lowest empty state are means over any states that are degenerate with them. Those within 0.3 eV can differ, since a flatter band nearby can outweigh that state.", "The rest of the states lies in shells that aren't named, such as most elements' outer s, or in no orbital, as between the atoms. Most metals' empty p shells aren't projected on, so their neighbours' counts and shares take in part of that weight.", "The d shell of Y is wide enough to take in part of the neighbours' states, so its weight in the filled states can be too high.", "These states are calculated without spin–orbit coupling, which would split Rb 4p and Se 4p.", "The remaining notes are on the crystal's structure and ground state.", "The gap in r²SCAN+rVV10 is typically 20 to 30% too narrow, by our tests."], "structure": {"cell": {"a": 4.078, "c": 15.388}, "sites": [["Rb", "1a", 0, 0, 0], ["Rb", "1b", "1/3", "2/3", 0.4923], ["Y", "1c", "2/3", "1/3", 0.246], ["Y", "1c", "2/3", "1/3", 0.7541], ["Se", "1a", 0, 0, 0.6489], ["S", "1a", 0, 0, 0.3411], ["S", "1b", "1/3", "2/3", 0.1507], ["S", "1b", "1/3", "2/3", 0.8486]], "relaxed_in": "r²SCAN+rVV10", "starting_structure": "a calculated one from the Open Quantum Materials Database"}, "values": {"filled_shells": {"Rb 4p": {"electrons_per_atom": 6.0, "centre_eV": -10.46, "lower_mark_eV": -11.1, "upper_mark_eV": -10.2}, "Y 4d": {"electrons_per_atom": 1.7, "centre_eV": null, "lower_mark_eV": null, "upper_mark_eV": -1.2}, "Se 4p": {"electrons_per_atom": 4.9, "centre_eV": -1.33, "lower_mark_eV": -2.5, "upper_mark_eV": -0.5}, "S 3p": {"electrons_per_atom": 5.0, "centre_eV": -1.76, "lower_mark_eV": -2.8, "upper_mark_eV": -0.8}}, "shares_within_0.3_eV_of_the_valence_band_top_percent": {"Se 4p": 66, "S 3p": 27, "Y 4d": 5, "the rest": 2}, "shares_within_0.3_eV_of_the_conduction_band_bottom_percent": {"Y 4d": 72, "S 3p": 6, "Se 4p": 2, "the rest": 20}, "shares_of_the_highest_filled_state_percent": {"Se 4p": 67, "S 3p": 30, "Y 4d": 2, "the rest": 2}, "shares_of_the_lowest_empty_state_percent": {"Y 4d": 73, "S 3p": 5, "Se 4p": 1, "the rest": 21}}, "ground_state": {"method": "r²SCAN+rVV10", "program": "our DFT code", "energy_above_hull_meV_per_atom": 5, "magnetic_order": "none"}, "notes_on_the_results": {"notes": ["Part of Y 4d lies far down, among the s bands, which pull its lower mark down to −11.4 eV, and can pull its centre too, which comes out at −2.93 eV, so neither is given as a value.", "The highest energy at which Rb 4p holds most of the states is −9.95 eV, and the next band begins 6.60 eV above that."]}, "run_times": {"this_property": ["Our DFT code, r²SCAN+rVV10 single point with density of states (8 atoms, 147 k-points, 1,024-point k-mesh for the density of states): 16 s on 16 vCPUs (Intel Xeon)."]}}